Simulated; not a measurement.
{"formula": "Hf3ZrN3", "space_group": "I-43m", "property": "magnetic moments under pressure", "method": {"name": "r²SCAN, from cells of slightly less and more volume with the shape and atoms relaxed, at 0 K", "program": "dft", "known_error": "In our tests of r²SCAN on three strongly magnetic metals, the net moment's fall with pressure was within 12% of the measured one in two of them, but three times too small in YFe₂, and in 29 crystals whose d ln m/d ln V was 1 or more, another meta-GGA found no magnetic order in half, and typically differed by a factor of two in the rest."}, "notes": ["The values leave out spin–orbit coupling."], "caution": "The crystal's structure or ground state is in some doubt; see the notes after the results.", "values": {"log_moment_slope_with_log_volume": 5.74, "hydrostatic_bulk_modulus_GPa": 221}, "structure": {"cell": {"a": 9.082}, "sites": [["Hf", "24g", 0.1258, 0.1258, 0.3799], ["Zr", "8c", 0.3729, 0.3729, 0.3729], ["N", "24g", 0.1245, 0.1245, 0.6208]], "relaxed_in": "r²SCAN", "starting_structure": "a calculated one from the Alexandria database"}, "ground_state": {"method": "r²SCAN", "program": "dft", "energy_above_hull_meV_per_atom": 68, "magnetic_order": "ferromagnetic", "kind_of_order_is_decided_in_this_method": false}, "notes_on_the_results": {"notes": ["With 2% less and more volume (steps of 0.02 in ln V), and the shape and atoms relaxed, in the same magnetic order, the pressure changes by +4.60 and −4.22 GPa, which is a bulk modulus of 221 GPa.", "The integral of the spin density's size, which is 0.07 μB per atom, changes by −11.75% when squeezed and by +11.20% when stretched, so d ln m/d ln V is 5.74. The net moment changes by −0.060 and +0.057 μB per formula unit.", "The remaining notes are on the crystal's structure and ground state.", "The magnetic order is undecided, since a rougher run with opposed spins, which are slight within the atomic spheres, ended near or below parallel spins and wasn't followed up. DFT often gives a metal weak moments that the real one lacks, so this one's may not be real."]}, "run_times": {"this_property": ["r²SCAN relaxation in a fixed cell, 3 runs (28 atoms, 7×7×7 k-mesh, spin-polarised, 4 steps): 1.9 to 2.3 min each on 16 vCPUs (AMD EPYC), summing to 6.5 min."]}}